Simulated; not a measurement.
{"formula": "Sc2V4O9", "space_group": "P2/c", "property": "relaxed structure and formation energy", "method": {"name": "r²SCAN+U (U = 1 eV on V)", "program": "dft", "known_error": "On oxides and halides with a U in our tests, it missed measured formation enthalpies by 0.03 eV per atom and volumes by 1% on average. Its competing phases and elements may have used any of our builds. Put on one zero, their energies agreed within 0.13 meV per atom in nine of ten, but about one magnetic run in fifty ended in another state."}, "notes": ["A learned potential took the relaxation's first steps, and DFT finished it. No distortion of lower symmetry was looked for, except any that an order of spins or orbitals brings, so the crystal may be unstable against one.", "The hull is built from a list of measured and predicted phases of these elements, in the same method. Most of those were relaxed by a learned potential and then loosely by DFT, which in a few left the potential's cell as it was.", "The energies of the metals with a U, and of O₂, F₂ and Cl₂, each have a shift that is fitted to measured formation enthalpies.", "A label such as Sc1 counts that element's sites, in the structure's order.", "The formation energy is relative to hcp Sc (ferromagnetic in r²SCAN, unlike the real metal; the moments lower that metal by about 40 meV per Sc atom), V's fitted energy and O₂'s fitted energy.", "Our list of phases has no other structure of this formula, so none was compared.", "Its gap is called direct or indirect in the zone of the magnetic cell, which is twice as large as the crystal's primitive cell and folds its bands.", "In our tests on oxides, the gap in r²SCAN with a U missed measured ones by 0.5 eV on average, and was about as often too wide as too narrow.", "r²SCAN+U can choose the wrong magnetic order, or give one to a crystal that really has none.", "With a U, an order of the d orbitals can distort a crystal far more than it really does."], "caution": "Some of these results are doubtful; see the notes after them.", "values": {"formation_energy_eV_per_atom": -2.957, "energy_above_hull_meV_per_atom": 36, "band_gap_eV": 1.04, "gap_is_direct": true, "least_direct_gap_eV": 1.04, "density_g_per_cm3": 4.54, "volume_Å3_per_atom": 10.68, "magnetic_order": "antiferromagnetic", "kind_of_order_is_decided_in_this_method": true, "net_moment_μB_per_formula_unit": 0.0, "dimensions_of_bonding": 3, "is_polar": false, "nearest_neighbours_Å": {"V–O": 1.94, "Sc–O": 2.02}, "neighbours": {"Sc1 and Sc2": "6 O at 2.02 to 2.22 Å [ScO₆ octahedron, angles 78 to 106°]", "V1, V2, V3 and V4": "6 O at 1.94 to 2.13 Å [VO₆ octahedron, angles 77 to 103°]", "O1, O2, O4 and O9": "2 V at 1.94 to 2.03 Å and 2 Sc at 2.16 to 2.22 Å", "O3, O5, O6, O7, O8 and O10": "3 V at 1.95 to 2.13 Å and 1 Sc at 2.02 to 2.09 Å"}, "shortest_distances_of_other_pairs_Å": {"V–V": 2.79, "Sc–Sc": 2.94, "Sc–V": 3.01}, "lowest_mixture_of_other_formulas": [{"formula": "V2O3", "space_group": "C2/c", "share_of_atoms": 0.667, "formation_energy_eV_per_atom": -2.517, "structure_is_from": "the Materials Project"}, {"formula": "Sc2O3", "space_group": "Ia-3", "share_of_atoms": 0.333, "formation_energy_eV_per_atom": -3.946, "structure_is_from": "the Materials Project"}], "energy_above_that_mixture_meV_per_atom": 36}, "structure": {"cell": {"a": 8.897, "b": 5.155, "c": 16.529, "beta": 122.29}, "sites": [["Sc", "4g", 0.1063, 0.2486, 0.3553], ["Sc", "4g", 0.3924, 0.2433, 0.6449], ["V", "4g", 0.0667, 0.2545, 0.9857], ["V", "4g", 0.2337, 0.2461, 0.8147], ["V", "4g", 0.2696, 0.2568, 0.1856], ["V", "4g", 0.4326, 0.2577, 0.0156], ["O", "2e", 0, 0.9419, 0.25], ["O", "2f", 0.5, 0.435, 0.25], ["O", "4g", 0.022, 0.1009, 0.0824], ["O", "4g", 0.154, 0.407, 0.2496], ["O", "4g", 0.1589, 0.4402, 0.5832], ["O", "4g", 0.1862, 0.3856, 0.9193], ["O", "4g", 0.3137, 0.1106, 0.0835], ["O", "4g", 0.3431, 0.0496, 0.4197], ["O", "4g", 0.3452, 0.0936, 0.7521], ["O", "4g", 0.4835, 0.4138, 0.9164]], "relaxed_in": "r²SCAN+U (U = 1 eV on V)", "before_relaxation": {"source": "a calculated one from the Alexandria database", "space_group": "P-3c1", "cell": {"a": 5.217, "c": 14.2}, "sites": [["Sc", "4c", 0, 0, 0.145], ["V", "4d", "1/3", "2/3", 0.0172], ["V", "4d", "1/3", "2/3", 0.3143], ["O", "6f", 0.3097, 0, 0.25], ["O", "12g", 0.0322, 0.372, 0.9178]]}}, "notes_on_the_results": {"notes": ["The crystal's relaxation began in space group P-3c1 with 30 atoms in the primitive cell, and didn't keep that symmetry.", "Through its 6 O, each Sc shares a face with 1 Sc, edges with 3 V, and corners with 9 V. Through their 6 O, V1 and V4 each share a face with 1 V, edges with 3 V, and corners with 6 Sc and 3 V (V–O–V 134 to 137°). Through their 6 O, V2 and V3 each share a face with 1 V, edges with 3 Sc, and corners with 3 Sc and 6 V (V–O–V 120 to 137°).", "Against the structure on which the magnetic orders were first compared, the lowest one's relaxation shifts atoms by up to 0.07 Å.", "Occupations of the d shells' natural orbitals, out of 1 for each spin, with U = 1 eV on V: V1, majority 0.97, 0.96, 0.28, 0.22, 0.15 and minority 0.23, 0.20, 0.10, 0.08, 0.07; V4, majority 0.97, 0.96, 0.28, 0.22, 0.16 and minority 0.23, 0.20, 0.10, 0.08, 0.07; V2, majority 0.97 × 2, 0.26, 0.24, 0.17 and minority 0.21, 0.20, 0.10, 0.08, 0.07; V3, majority 0.97, 0.96, 0.28, 0.23, 0.16 and minority 0.22, 0.20, 0.11, 0.08, 0.07.", "The electrons with a U may settle in several states, and this is the lowest that a search found in this cell. The orbitals with a U have less symmetry than the starting structure, and the atoms were free to follow."]}, "run_times": {"relaxation_and_ground_state": ["The learned potential PET-OMat, first guess at the structure, which DFT may not use (30 atoms): 16 s on 4 vCPUs (Intel Xeon).", "r²SCAN+U single point, 4 runs (30 atoms): from 14 s (72 k-points, light settings) to 53 s (144 k-points, spin-polarised) on 4 vCPUs, summing to 2.1 min.", "r²SCAN+U single point, 31 runs (spin-polarised): from 5 s (30 atoms, 36 k-points) to 16 min (120 atoms, 36 k-points, light settings) on 16 vCPUs, summing to 41 min.", "r²SCAN+U single point (30 atoms, 256 k-points, spin-polarised): 4 s on one H100 GPU.", "r²SCAN+U search for the lowest filling of the orbitals, 2 runs (30 atoms, 9 k-points, spin-polarised, light settings): 1.7 min each on 4 vCPUs.", "r²SCAN+U search for the lowest filling of the orbitals (120 atoms, 4 k-points, spin-polarised, light settings): 2.5 min on 16 vCPUs (AMD EPYC).", "r²SCAN+U relaxation, 5 runs (spin-polarised): from 19 s (30 atoms, 72 k-points, 7 steps) to 7.6 min (120 atoms, 24 k-points, 13 steps) on 16 vCPUs (AMD EPYC), summing to 12 min.", "r²SCAN+U relaxation (30 atoms, 36 k-points, spin-polarised, 5 steps): 33 s on 4 vCPUs (Intel Xeon 6975P-C).", "r²SCAN+U single point with band energies, 2 runs (120 atoms, 36 k-points, spin-polarised): 1.8 min (bands at 17 k-points) and 5.0 min (bands at 57 k-points) on 16 vCPUs (AMD EPYC).", "Together these used 17 vCPU-hours and 4 s of an H100."]}}